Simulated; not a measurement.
{"formula": "LiB6C", "space_group": "Amm2", "property": "infrared spectrum", "method": {"name": "r²SCAN, from the harmonic vibrations at Γ and the Born charges", "program": "dft", "known_error": "In our tests of r²SCAN on 200 measured infrared and Raman lines of 41 crystals, half of the frequencies were within 1.6% and nine in ten within 7%, soft ones worst, but no intensity was compared with a measurement."}, "notes": ["By symmetry, the optical modes are 9A2, seen in Raman spectra alone; and 14A1 + 11B1 + 11B2, seen in both Raman and infrared spectra.", "Only a few kinds of bond are examined in naming a mode's motion, so it may also stretch others.", "The lines are at their harmonic, transverse frequencies. Stability away from Γ wasn't calculated. Intensities are areas, averaged over directions and for a mole of the formula as it's written. A relative one has the largest as 100, and is null where symmetry forbids the line. Brackets give the direction of the field that is absorbed. Only the main shares of the kinetic energy are given.", "The remaining notes are on the crystal's structure and ground state.", "The gap in r²SCAN is typically 20 to 30% too narrow, by our tests."], "structure": {"cell": {"a": 4.693, "b": 8.987, "c": 5.635}, "sites": [["Li", "4d", 0, 0.206, 0], ["B", "4c", 0.3171, 0, 0.0634], ["B", "4c", 0.3166, 0, 0.578], ["B", "4e", 0.5, 0.1694, 0.158], ["B", "4e", 0.5, 0.169, 0.4829], ["B", "8f", 0.1937, 0.0978, 0.3214], ["C", "4c", 0.146, 0, 0.8194]], "relaxed_in": "r²SCAN", "starting_structure": "a calculated one from the Materials Project"}, "values": {"infrared_active_lines": 36, "strongest_line_cm-1": 291, "its_intensity_km_per_mol": 223, "total_intensity_km_per_mol": 872, "highest_polar_longitudinal_frequency_cm-1": 1501, "lines": [{"frequency_cm-1": 265, "symmetry": "A2", "relative_intensity": null, "raman_active": true, "kinetic_energy": "Li 98%"}, {"frequency_cm-1": 291, "symmetry": "B1 (∥ a)", "relative_intensity": 100, "raman_active": true, "kinetic_energy": "Li 91%"}, {"frequency_cm-1": 324, "symmetry": "A1 (∥ c)", "relative_intensity": 23, "raman_active": true, "kinetic_energy": "Li 94%"}, {"frequency_cm-1": 349, "symmetry": "B2 (∥ b)", "relative_intensity": 10, "raman_active": true, "kinetic_energy": "Li 77%"}, {"frequency_cm-1": 471, "symmetry": "B2 (∥ b)", "relative_intensity": 36, "raman_active": true, "kinetic_energy": "B 51%, C 25%, Li 24%"}, {"frequency_cm-1": 478, "symmetry": "A2", "relative_intensity": null, "raman_active": true, "kinetic_energy": "B 75%, C 25%"}, {"frequency_cm-1": 491, "symmetry": "B2 (∥ b)", "relative_intensity": 14, "raman_active": true, "kinetic_energy": "B 82%"}, {"frequency_cm-1": 496, "symmetry": "B1 (∥ a)", "relative_intensity": 0, "raman_active": true, "kinetic_energy": "B 79%, C 21%"}, {"frequency_cm-1": 498, "symmetry": "A1 (∥ c)", "relative_intensity": 14, "raman_active": true, "kinetic_energy": "Li 53%, B 47%"}, {"frequency_cm-1": 512, "symmetry": "B1 (∥ a)", "relative_intensity": 2, "raman_active": true, "kinetic_energy": "B 72%, C 28%"}, {"frequency_cm-1": 521, "symmetry": "A2", "relative_intensity": null, "raman_active": true, "kinetic_energy": "B 100%"}, {"frequency_cm-1": 530, "symmetry": "B2 (∥ b)", "relative_intensity": 7, "raman_active": true, "kinetic_energy": "Li 52%, B 25%, C 23%"}, {"frequency_cm-1": 531, "symmetry": "A1 (∥ c)", "relative_intensity": 10, "raman_active": true, "kinetic_energy": "B 56%, Li 34%"}, {"frequency_cm-1": 587, "symmetry": "A2", "relative_intensity": null, "raman_active": true, "kinetic_energy": "B 85%"}, {"frequency_cm-1": 615, "symmetry": "B2 (∥ b)", "relative_intensity": 54, "raman_active": true, "kinetic_energy": "B 69%, Li 19%"}, {"frequency_cm-1": 658, "symmetry": "A2", "relative_intensity": null, "raman_active": true, "kinetic_energy": "B 94%"}, {"frequency_cm-1": 661, "symmetry": "A1 (∥ c)", "relative_intensity": 1, "raman_active": true, "kinetic_energy": "B 75%, C 21%"}, {"frequency_cm-1": 663, "symmetry": "B1 (∥ a)", "relative_intensity": 1, "raman_active": true, "kinetic_energy": "B 93%"}, {"frequency_cm-1": 668, "symmetry": "A2", "relative_intensity": null, "raman_active": true, "kinetic_energy": "B 84%, C 16%"}, {"frequency_cm-1": 691, "symmetry": "B1 (∥ a)", "relative_intensity": 10, "raman_active": true, "kinetic_energy": "B 86%"}, {"frequency_cm-1": 704, "symmetry": "B2 (∥ b)", "relative_intensity": 0, "raman_active": true, "kinetic_energy": "B 100%"}, {"frequency_cm-1": 707, "symmetry": "A1 (∥ c)", "relative_intensity": 0, "raman_active": true, "kinetic_energy": "B 98%"}, {"frequency_cm-1": 734, "symmetry": "B2 (∥ b)", "relative_intensity": 0, "raman_active": true, "kinetic_energy": "B 99%"}, {"frequency_cm-1": 744, "symmetry": "B2 (∥ b)", "relative_intensity": 14, "raman_active": true, "kinetic_energy": "B 96%"}, {"frequency_cm-1": 776, "symmetry": "B1 (∥ a)", "relative_intensity": 1, "raman_active": true, "kinetic_energy": "B 99%"}, {"frequency_cm-1": 780, "symmetry": "A1 (∥ c)", "relative_intensity": 16, "raman_active": true, "kinetic_energy": "B 87%"}, {"frequency_cm-1": 783, "symmetry": "A2", "relative_intensity": null, "raman_active": true, "kinetic_energy": "B 74%, C 25%"}, {"frequency_cm-1": 791, "symmetry": "B1 (∥ a)", "relative_intensity": 2, "raman_active": true, "kinetic_energy": "B 91%"}, {"frequency_cm-1": 800, "symmetry": "A2", "relative_intensity": null, "raman_active": true, "kinetic_energy": "B 98%"}, {"frequency_cm-1": 820, "symmetry": "B2 (∥ b)", "relative_intensity": 22, "raman_active": true, "kinetic_energy": "B 91%"}, {"frequency_cm-1": 824, "symmetry": "A1 (∥ c)", "relative_intensity": 1, "raman_active": true, "kinetic_energy": "B 98%"}, {"frequency_cm-1": 844, "symmetry": "B1 (∥ a)", "relative_intensity": 0, "raman_active": true, "kinetic_energy": "B 82%, C 18%"}, {"frequency_cm-1": 854, "symmetry": "A1 (∥ c)", "relative_intensity": 0, "raman_active": true, "kinetic_energy": "B 99%"}, {"frequency_cm-1": 868, "symmetry": "A2", "relative_intensity": null, "raman_active": true, "kinetic_energy": "B 89%"}, {"frequency_cm-1": 902, "symmetry": "A1 (∥ c)", "relative_intensity": 3, "raman_active": true, "kinetic_energy": "B 89%"}, {"frequency_cm-1": 935, "symmetry": "B1 (∥ a)", "relative_intensity": 0, "raman_active": true, "kinetic_energy": "B 92%"}, {"frequency_cm-1": 937, "symmetry": "B2 (∥ b)", "relative_intensity": 8, "raman_active": true, "kinetic_energy": "B 97%"}, {"frequency_cm-1": 946, "symmetry": "A1 (∥ c)", "relative_intensity": 0, "raman_active": true, "kinetic_energy": "B 100%"}, {"frequency_cm-1": 1003, "symmetry": "B2 (∥ b)", "relative_intensity": 0, "raman_active": true, "kinetic_energy": "B 100%"}, {"frequency_cm-1": 1012, "symmetry": "A1 (∥ c)", "relative_intensity": 0, "raman_active": true, "kinetic_energy": "B 100%"}, {"frequency_cm-1": 1047, "symmetry": "B1 (∥ a)", "relative_intensity": 9, "raman_active": true, "kinetic_energy": "B 81%, C 19%", "motion": "stretches B–C"}, {"frequency_cm-1": 1049, "symmetry": "A1 (∥ c)", "relative_intensity": 0, "raman_active": true, "kinetic_energy": "B 98%"}, {"frequency_cm-1": 1153, "symmetry": "A1 (∥ c)", "relative_intensity": 28, "raman_active": true, "kinetic_energy": "B 67%, C 33%", "motion": "stretches B–C"}, {"frequency_cm-1": 1205, "symmetry": "B1 (∥ a)", "relative_intensity": 0, "raman_active": true, "kinetic_energy": "C 60%, B 40%", "motion": "turns C₂ groups"}, {"frequency_cm-1": 1501, "symmetry": "A1 (∥ c)", "relative_intensity": 0, "raman_active": true, "kinetic_energy": "C 97%", "motion": "stretches C–C"}]}, "ground_state": {"method": "r²SCAN", "program": "dft", "energy_above_hull_meV_per_atom": 0, "magnetic_order": "none"}, "notes_on_the_results": {"notes": ["The Born charges, as means over directions and each element's atoms, are 1.16 for Li, −0.10 for B and −0.55 for C. A line's dipole needn't follow from the mean Born charges, since their principal values run from 0.79 to 1.47 for Li and from −0.57 to 0.57 for B."]}, "run_times": {"this_property": ["r²SCAN DFPT Γ-point phonons, permittivity and Born charges with their ground state (16 atoms, 120 k-points, further k-points of its own for the field's response): 23 s on 16 vCPUs (AMD EPYC)."]}}